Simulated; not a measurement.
{"formula": "TlMnCl3", "space_group": "Pm-3m", "property": "relaxed structure and ground state", "method": {"name": "SCAN", "program": "VASP 6.6.1", "in_general": "The crystal is relaxed with density functional theory in VASP, a plane-wave PAW code, using SCAN, a meta-GGA functional, with spin. DFT starts from a learned potential's guess (PET-MAD or PET-OMat) where that lies near the starting structure, and from the starting structure too where the guess goes far. A few collinear magnetic orders are tried wherever a moment survives, and the relaxation keeps the starting symmetry unless such an order lowers it. All this is at 0 K, for perfectly ordered crystals, without zero-point energy, spin–orbit coupling, a Hubbard U or long-range dispersion forces. VASP gives the energies, forces and stresses, and our own optimiser moves the atoms and the cell, with the stress corrected for the finite cutoff.", "caveats": ["Spin–orbit coupling, which is left out, may narrow this gap. In our tests on 202 insulators with thallium, pooled over methods from PBE and r²SCAN to hybrids and G₀W₀, it took 0.15 eV off the gap in the median, and up to 1.0."]}, "values": {"volume_Å3_per_atom": 24.72, "density_g_per_cm3": 4.91, "formation_energy_eV_per_atom": -1.424, "band_gap_eV": 3.56, "least_direct_gap_eV": 3.56, "magnetic_order": "antiferromagnetic", "net_spin_moment_μB_per_formula_unit": 0.0, "largest_atomic_spin_moment_μB": 4.36}, "structure": {"cell": {"a": 4.981}, "sites": [["Tl", "1a", 0, 0, 0], ["Mn", "1b", 0.5, 0.5, 0.5], ["Cl", "3c", 0, 0.5, 0.5]], "relaxed_in": "SCAN", "starting_structure": "a calculated one from the Materials Project", "before_relaxation": {"space_group": "Pm-3m", "cell": {"a": 5.069}, "sites": [["Tl", "1a", 0, 0, 0], ["Mn", "1b", 0.5, 0.5, 0.5], ["Cl", "3c", 0, 0.5, 0.5]]}}, "notes_on_the_results": {"notes": ["Relaxed TlMnCl₃: space group Pm-3m, 5 atoms in the primitive cell, 24.72 Å³ per atom, 4.91 g/cm³", "Neighbours: Tl has 12 Cl at 3.52 Å [TlCl₁₂ cuboctahedron]. Mn has 6 Cl at 2.49 Å [MnCl₆ octahedron]. Cl has 2 Mn at 2.49 Å (180° apart) and 4 Tl at 3.52 Å.", "Formation energy: −1.424 eV per atom, from hcp Tl (space group P6_3/mmc), antiferromagnetic δ-Mn (space group Im-3m, not its usual form) and Cl₂ molecules.", "Magnetism: antiferromagnetic, with no net moment. Spins are opposed in all of the Mn–Mn pairs at 4.98 Å and in none at 7.04 Å. The spins form alternating (111) layers, 2.9 Å apart. The pairs that Cl bridges at over 140° are Mn–Cl–Mn at 4.98 Å (180°), all opposed. The moments within atomic spheres, whose radii are about 0.4 of each atom's shortest bond and so grow with it, are Mn ±4.36 μB.", "This is the lowest state found from four collinear starts. On the structure relaxed from parallel spins, rougher runs with fewer k-points give the states these energies in meV per Mn, by the share of Mn–Mn pairs that are opposed: this order (all at 5.00 Å), −74; 2/3 at 5.00 Å, −54; 1/3 at 5.00 Å, −29; parallel, 0. With each relaxed and with the full k-points, this state lies 76 meV per Mn below parallel spins.", "Band gap (SCAN): 3.56 eV, direct. That is in the zone of the magnetic cell, which is twice as large as the crystal's primitive cell and folds its bands. Spin–orbit coupling, which is left out, may narrow this gap. In our tests on 202 insulators with thallium, pooled over methods from PBE and r²SCAN to hybrids and G₀W₀, it took 0.15 eV off the gap in the median, and up to 1.0."]}, "run_times": {"this_calculation": ["The learned potential PET-OMat, first guess at the structure, which DFT may not use (5 atoms): 7 s on 4 vCPUs (AMD EPYC).", "VASP, SCAN single point, 5 runs (spin-polarised, light settings): from 80 s (5 atoms, 32 k-points) to 3.4 min (10 atoms, 16 k-points) on 4 vCPUs (AMD EPYC), summing to 12 min.", "The learned potential PET-OMat, finite-difference Hessian to precondition DFT's relaxation, 4 runs: from 7 s to 9 s (both of those: 10 atoms) on 4 vCPUs (Intel Xeon), summing to 32 s.", "VASP, SCAN relaxation, 4 runs (spin-polarised, 3 steps): from 4.4 min (5 atoms, 256 k-points) to 16 min (10 atoms, 5×5×5 k-mesh) on 16 vCPUs, summing to 36 min.", "VASP, SCAN single point with band energies (10 atoms, 5×5×5 k-mesh, bands at 27 k-points, spin-polarised): 8.3 min on 16 vCPUs (AMD EPYC).", "Together these used 13 vCPU-hours."]}}